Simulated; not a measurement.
{"formula": "Nb6IrPt", "space_group": "Pm-3", "property": "orbital make-up of the electronic states", "method": {"name": "r²SCAN, with Löwdin's projections of the states", "program": "our DFT code", "known_error": "In our tests on 61 crystals, our DFT code and VASP agreed within 0.05 eV on a centre and 1 point on a share nine times in ten, but another choice of orbitals often changes a share by 10 to 60% of itself, and typically moves a centre by 0.1 eV, or by 0.3 for an early metal's d and 0.7 for a metal's p."}, "notes": ["Our DFT code projects the states on free atoms' orbitals, made orthogonal by Löwdin's method, and our own script averages over energy, so counts and shares are approximate.", "A shell's centre is the mean energy of the middle 80% of its filled states, over all its element's atoms, and its marks are the means around their 10% and 90% points. Its count includes its share of the bonds, so a formally empty shell has one too.", "Energies are from the Fermi level, and states are counted down to −12 eV, or −17 for Nb 4d. A shell may have gaps between its marks, so its centre is a mean and needn't be a level. Weight in a distant band can pull a mark far out, and the centre too.", "Densities of states are of both spins, and are converged to about 5%, except beside narrow peaks and in dips. Those at the Fermi level are averaged over about 0.1 eV, so beside a steep edge they take in its tail.", "The rest of the states lies in shells that aren't named, such as most elements' outer s, or in no orbital, as between the atoms. Most metals' empty p shells aren't projected on, so their neighbours' counts and shares take in part of that weight.", "These states are calculated without spin–orbit coupling, which would split Ir 5d and Pt 5d."], "structure": {"cell": {"a": 5.159}, "sites": [["Nb", "6f", 0.2484, 0, 0.5], ["Ir", "1a", 0, 0, 0], ["Pt", "1b", 0.5, 0.5, 0.5]], "relaxed_in": "r²SCAN", "starting_structure": "a calculated one from the Open Quantum Materials Database"}, "values": {"filled_shells": {"Nb 4d": {"electrons_per_atom": 4.2, "centre_eV": -2.43, "lower_mark_eV": -5.0, "upper_mark_eV": -0.7}, "Ir 5d": {"electrons_per_atom": 7.7, "centre_eV": -3.61, "lower_mark_eV": -4.7, "upper_mark_eV": -1.6}, "Pt 5d": {"electrons_per_atom": 8.7, "centre_eV": -4.46, "lower_mark_eV": -5.2, "upper_mark_eV": -2.3}}, "states_at_the_fermi_level_per_eV_per_atom": 0.88, "mean_states_per_eV_per_atom_in_ranges_from_the_fermi_level": {"−1.5 to 0 eV": 0.83, "−0.3 to 0 eV": 0.6, "0 to 0.3 eV": 1.06, "0 to 1.5 eV": 0.9}, "shares_at_the_fermi_level_percent": {"Nb 4d": 80, "Pt 5d": 8, "Ir 5d": 5, "the rest": 7}, "states_at_the_fermi_level_per_eV_per_atom_of_its_element": {"Nb 4d": 0.94, "Ir 5d": 0.35, "Pt 5d": 0.59}}, "ground_state": {"method": "r²SCAN", "program": "our DFT code", "energy_above_hull_meV_per_atom": 0, "magnetic_order": "none"}, "notes_on_the_results": {"notes": ["Within 1.5 eV of the Fermi level the density of states, per eV and atom and averaged over about 0.1 eV, is highest (1.32) at +0.30 eV. It stays above half of that from −0.08 to +1.13 eV. Within 1.5 eV of the Fermi level it is lowest (0.44) at the upper end of that range."]}, "run_times": {"this_property": ["Our DFT code, r²SCAN single point with density of states (8 atoms, 7×7×7 k-mesh, 13×13×13 k-mesh for the density of states): 27 s on 4 vCPUs (AMD EPYC)."]}}